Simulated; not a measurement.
{"formula": "Pd8Al2Ge", "space_group": "C2/m", "property": "optical response and colour of a metal", "method": {"name": "r²SCAN", "program": "dft", "known_error": "In our tests on 21 metals, its reflectance near 633 nm missed the measured one by 4 percentage points in the median, but by 19 to 28 in copper, TiN and AuAl₂, and in an earlier test by 38 in VN."}, "notes": ["The spectrum is that of independent particles, without local fields or spin–orbit coupling. The free electrons' damping isn't calculated, but taken as 0.1 eV. The transitions between bands are smeared by 0.1 eV, and their lifetimes, which would smooth peaks and dips, are left out.", "A reflectance is a flat surface's at normal incidence, and the colour is that of its mirror reflection in daylight. They and ε are means over polarisations. The film is free-standing and has that mean ε, and the sunlight is AM1.5G. The sphere is far smaller than the wavelength, and a value for a range is a mean over photon energy.", "The lowest plasmon is taken as the first energy at which ε₁ rises through zero with an ε₂ under 2, or under 5 if that zero is sharp."], "values": {"unscreened_plasma_energy_of_free_electrons_eV": 4.69, "least_unscreened_plasma_energy_over_polarisations_eV": 4.37, "polarisation_of_plasmon_and_onset": "in the direction in which the crystal conducts best", "lowest_plasmon_eV": null, "interband_onset_eV": null, "reflectance_percent": {"450 nm": 50, "550 nm": 55, "633 nm": 58, "650 nm": 58}, "permittivity_at_633_nm": {"ε1": -5.3, "ε2": 17}, "interband_ε2": {"0.5 eV": 82, "0.75 eV": 49, "1 eV": 29, "1.25 eV": 23, "1.5 eV": 19, "2 eV": 16, "3 eV": 9.9, "5 eV": 5.9}, "plasmonic_quality_−ε1/ε2_at_633_nm": 0.32, "colour_CIELAB": {"L*": 79, "a*": 1, "b*": 5, "C*": 5}, "sunlight_absorbed_by_an_opaque_piece_percent": 37, "daylight_through_a_10_nm_film_percent": 29, "width_of_hyperbolic_range_eV": 0.0, "absorption_of_a_small_sphere_in_water_um2_per_um3": {"400 to 700 nm": 21, "700 to 1350 nm": 5.9}, "mean_interband_ε2_from_800_to_2500_nm": 37}, "structure": {"cell": {"a": 14.347, "b": 4.103, "c": 5.868, "beta": 108.67}, "sites": [["Pd", "4i", 0.0968, 0, 0.4549], ["Pd", "4i", 0.1664, 0, 0.9513], ["Pd", "4i", 0.3059, 0, 0.7162], ["Pd", "4i", 0.474, 0, 0.2267], ["Al", "4i", 0.3143, 0, 0.3095], ["Ge", "2a", 0, 0, 0]], "relaxed_in": "r²SCAN", "starting_structure": "a calculated one from the Alexandria database"}, "ground_state": {"method": "r²SCAN", "program": "dft", "energy_above_hull_meV_per_atom": 33, "magnetic_order": "none"}, "notes_on_the_results": {"notes": ["The free electrons' plasma energy is 4.69 eV (4.9 along b, 4.8 at 5° from c and 4.4 nearly perpendicular to the bc plane). The plasmon is given for light polarised in the direction in which the crystal conducts best. That polarisation's ε₁ first rises through zero at 6.45 eV, but with an ε₂ of 4.3 that is too damped to count as a plasmon. With such a loss a zero counts only if its width is under a fifth of its energy, and this one's width is more than that energy. That polarisation has no plasmon up to 24 eV.", "For light polarised in the direction in which the crystal conducts best, the ε₂ of the transitions between bands is already over 1 at 0.3 eV, the lowest energy that is looked at, so no onset is given.", "At 633 nm, depending on the polarisation, the reflectance runs from 56 to 61%, a contrast of 6 points by the unrounded values.", "The absorption of a small sphere of it in water has no strong, clear peak between 0.5 and 5 eV, but rises to 74 μm² per μm³ by 5 eV. The sphere's plasmon needs ε₁ near −3.5 and a small ε₂.", "From 6.29 eV to 6.49 eV, ε₁ is negative for one polarisation and positive for another. But to count as hyperbolic it has to be larger in size than ε₂ in both, and no such range is 0.05 eV wide. Within that stretch it comes nearest at 6.37 eV, where ε is −0.12 + 4.1i at 29° from a and 0.11 + 3.9i at 11° from c."]}, "run_times": {"this_property": ["r²SCAN single point with independent-particle optics (11 atoms, 384 k-points, 176 bands, k·p interpolation between the k-points): 94 s on 16 vCPUs (AMD EPYC)."]}}